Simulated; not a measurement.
{"formula": "TlInSiF6", "space_group": "P3m1", "property": "effective masses", "method": {"name": "r²SCAN without spin–orbit coupling or phonons, as the bare bands' conductivity masses, averaged over each edge's carriers at 300 K", "program": "The DFT code and BoltzTraP2 26.3.1"}, "notes": ["A carrier's mass is the harmonic mean over directions.", "The distance to the next band is the least at one k-point, among the states within 0.1 eV of the edge.", "Spin–orbit coupling on its heavy atoms can change the masses markedly.", "The remaining notes are on the crystal's structure and ground state.", "Without spin–orbit coupling, the gap in r²SCAN of a halide of Tl or Pb is typically about 10% too narrow.", "With spin–orbit coupling a gap in r²SCAN is usually too narrow, so it needn't be nearer the real one than the gap without."], "caution": "Some of these results are doubtful; see the notes after them.", "values": {"electron_mass_mₑ": 0.84, "electron_masses_by_direction_mₑ": {"in the ab plane": 0.81, "along c": 0.89}, "electron_density_of_states_mass_mₑ": 1.8, "effective_density_of_conduction_states_at_300_K_per_cm3": 6e+19, "conduction_bottom_at": "K", "distance_to_the_next_conduction_band_eV": 0.3, "hole_mass_mₑ": 3.7, "hole_masses_by_direction_mₑ": {"in the ab plane": 2.6, "along c": 26}, "hole_density_of_states_mass_mₑ": 11, "effective_density_of_valence_states_at_300_K_per_cm3": 9.4e+20, "valence_top_at": "H", "distance_to_the_next_valence_band_eV": 1.34}, "structure": {"cell": {"a": 5.718, "c": 4.946}, "sites": [["Tl", "1a", 0, 0, 0], ["In", "1b", "1/3", "2/3", 0.4183], ["Si", "1c", "2/3", "1/3", 0.6637], ["F", "3d", 0.5253, 0.4747, 0.8579], ["F", "3d", 0.8077, 0.1923, 0.4673]], "relaxed_in": "r²SCAN", "starting_structure": "a calculated one from the Alexandria database"}, "ground_state": {"method": "r²SCAN", "program": "dft", "energy_above_hull_meV_per_atom": 10, "magnetic_order": "none"}, "notes_on_the_results": {"on_the_method": {"known_error": "We have no test on bands as narrow as its holes', whose masses depend strongly on the functional, and whose real carriers often hop as small polarons."}}, "run_times": {"this_property": ["r²SCAN single point with band energies, 2 runs (9 atoms, 80 k-points): 5 s (bands at 6 k-points) and 7 s (bands at 56 k-points) on 4 vCPUs (AMD EPYC).", "r²SCAN single point with band energies, 4 runs (9 atoms, 80 k-points): from 8 s (bands at 249 k-points) to 20 s (bands at 320 k-points) on 16 vCPUs (Intel Xeon), summing to 56 s.", "BoltzTraP2, band interpolation and Boltzmann transport (9 atoms, 3 bands, 521 irreducible k-points): 46 s on 4 vCPUs (AMD EPYC).", "Together these used 19 vCPU-minutes."]}}